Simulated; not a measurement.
{"series": "Core levels after a step on hydroxylated α-Al₂O₃(0001), with 15.3 bridging OH per nm²: H₂O replaces one Cl of grafted AlCl₃ monomer", "what_changes": "the number of ligands lost to the surface before", "about": "These values are gathered from the members' own records, and the series may have further members that aren't given here. A pair of members is compared in the methods that have both. The methods disagree on it if two put it in opposite orders, each by more than any stated margin, and it's otherwise too close to tell if one is within that margin. Signs are counted likewise. A percentage is null where the mean size is within the margin. Agreement between methods doesn't show that they're right.", "quantities": [{"quantity": "Al 2p3/2 binding energy from the clean face's vacuum level, in eV", "methods_and_checks": ["Plane-wave PAW DFT in VASP 6.6.1, as the difference of total energies with and without a core hole, corrected on a surface for the hole's periodic images. Each functional takes the same structure, which r²SCAN+rVV10 in our DFT code relaxed, mostly from a learned potential's proposal. Each element's binding energies are tied to one measured line, so the functionals' agreement on their size shows little, and it's their changes between members that test them. The runs have a frozen core, and on our test molecules r²SCAN's 2p shifts of Al, Si, P and S were on average 6 to 7% larger than all-electron PySCF's, by up to 0.6 eV, and some metals' were off by as large a share or more. A small shift whose initial- and final-state parts nearly cancel can be off by a larger one. A member with unlike atoms of an element gives the sort that its note names. Unless the quantity names an element, that atom can be of another element from one member to the next, as the one that binds comes first. Outside metals each face has its own zero, its vacuum level, so a change of binding energy between faces includes that of their potentials, and spectra wouldn't show it as it stands. Members can differ in their site and coverage, and their own records have the known errors."], "members": [{"member": "1", "note": "2p3/2 of Al in AlClHO, bonded to O and Cl, and to 3 O of the surface; its sort is unchecked against measurements", "r²SCAN": 78.22, "HSE06": 78.16, "PBEsol": 78.0}, {"member": "2", "note": "2p3/2 of Al in AlHO, bonded to O, and to 3 O of the surface; its sort is unchecked against measurements", "r²SCAN": 77.48, "HSE06": 77.42, "PBEsol": 77.34}], "agreement": {"margin": 0.1, "all methods": {"on_each_member's_sign": {"agree": 2, "disagree": 0}, "on_each_pair's_order": {"agree": 1, "disagree": 0}}, "HSE06 against r²SCAN": {"on_each_member's_sign": {"agree": 2, "disagree": 0}, "on_each_pair's_order": {"agree": 1, "disagree": 0}, "mean_difference": -0.06, "mean_absolute_difference_as_percent_of_the_mean_size": 0.1, "mean_absolute_difference_in_changes_between_members_as_percent_of_their_mean_size": 0.0}, "PBEsol against r²SCAN": {"on_each_member's_sign": {"agree": 2, "disagree": 0}, "on_each_pair's_order": {"agree": 1, "disagree": 0}, "mean_difference": -0.18, "mean_absolute_difference_as_percent_of_the_mean_size": 0.2, "mean_absolute_difference_in_changes_between_members_as_percent_of_their_mean_size": 10.8}}}, {"quantity": "O 1s binding energy from the clean face's vacuum level, in eV", "methods_and_checks": ["Plane-wave PAW DFT in VASP 6.6.1, as the difference of total energies with and without a core hole, corrected on a surface for the hole's periodic images. Each functional takes the same structure, which r²SCAN+rVV10 in our DFT code relaxed, mostly from a learned potential's proposal. Each element's binding energies are tied to one measured line, so the functionals' agreement on their size shows little, and it's their changes between members that test them. The runs have a frozen core, and on our test molecules r²SCAN's 2p shifts of Al, Si, P and S were on average 6 to 7% larger than all-electron PySCF's, by up to 0.6 eV, and some metals' were off by as large a share or more. A small shift whose initial- and final-state parts nearly cancel can be off by a larger one. A member with unlike atoms of an element gives the sort that its note names. Unless the quantity names an element, that atom can be of another element from one member to the next, as the one that binds comes first. Outside metals each face has its own zero, its vacuum level, so a change of binding energy between faces includes that of their potentials, and spectra wouldn't show it as it stands. Members can differ in their site and coverage, and their own records have the known errors."], "members": [{"member": "1", "note": "1s of O in AlClHO, bonded to H and Al; its sort is unchecked against measurements", "r²SCAN": 535.25, "HSE06": 535.17, "PBEsol": 535.32}, {"member": "2", "note": "1s of O in AlHO, bonded to H and Al; its sort is unchecked against measurements", "r²SCAN": 535.48, "HSE06": 535.42, "PBEsol": 535.5}], "agreement": {"margin": 0.1, "all methods": {"on_each_member's_sign": {"agree": 2, "disagree": 0}, "on_each_pair's_order": {"agree": 1, "disagree": 0}}, "HSE06 against r²SCAN": {"on_each_member's_sign": {"agree": 2, "disagree": 0}, "on_each_pair's_order": {"agree": 1, "disagree": 0}, "mean_difference": -0.07, "mean_absolute_difference_as_percent_of_the_mean_size": 0.0, "mean_absolute_difference_in_changes_between_members_as_percent_of_their_mean_size": 8.7}, "PBEsol against r²SCAN": {"on_each_member's_sign": {"agree": 2, "disagree": 0}, "on_each_pair's_order": {"agree": 1, "disagree": 0}, "mean_difference": 0.045, "mean_absolute_difference_as_percent_of_the_mean_size": 0.0, "mean_absolute_difference_in_changes_between_members_as_percent_of_their_mean_size": 21.7}}}, {"quantity": "shift from the substrate's own line, of a surface atom that the species has changed, in eV", "methods_and_checks": ["Plane-wave PAW DFT in VASP 6.6.1, as the difference of total energies with and without a core hole, corrected on a surface for the hole's periodic images. Each functional takes the same structure, which r²SCAN+rVV10 in our DFT code relaxed, mostly from a learned potential's proposal. Each element's binding energies are tied to one measured line, so the functionals' agreement on their size shows little, and it's their changes between members that test them. The runs have a frozen core, and on our test molecules r²SCAN's 2p shifts of Al, Si, P and S were on average 6 to 7% larger than all-electron PySCF's, by up to 0.6 eV, and some metals' were off by as large a share or more. A small shift whose initial- and final-state parts nearly cancel can be off by a larger one. A member with unlike atoms of an element gives the sort that its note names. Unless the quantity names an element, that atom can be of another element from one member to the next, as the one that binds comes first. Outside metals each face has its own zero, its vacuum level, so a change of binding energy between faces includes that of their potentials, and spectra wouldn't show it as it stands. Members can differ in their site and coverage, and their own records have the known errors."], "members": [{"member": "1", "note": "1s of surface O bonded to 2 Al, and to Al of the species; its sort is unchecked against measurements", "r²SCAN": -0.19, "HSE06": -0.2, "PBEsol": -0.19}, {"member": "2", "note": "1s of surface O bonded to 2 Al, and to Al of the species; its sort is unchecked against measurements", "r²SCAN": -0.14, "HSE06": -0.14, "PBEsol": -0.13}], "agreement": {"margin": 0.1, "all methods": {"on_each_member's_sign": {"agree": 2, "disagree": 0}, "on_each_pair's_order": {"agree": 0, "disagree": 0, "too_close_to_tell": 1}}, "HSE06 against r²SCAN": {"on_each_member's_sign": {"agree": 2, "disagree": 0}, "on_each_pair's_order": {"agree": 0, "disagree": 0, "too_close_to_tell": 1}, "mean_difference": -0.005, "mean_absolute_difference_as_percent_of_the_mean_size": 3.0, "mean_absolute_difference_in_changes_between_members_as_percent_of_their_mean_size": null}, "PBEsol against r²SCAN": {"on_each_member's_sign": {"agree": 2, "disagree": 0}, "on_each_pair's_order": {"agree": 0, "disagree": 0, "too_close_to_tell": 1}, "mean_difference": 0.005, "mean_absolute_difference_as_percent_of_the_mean_size": 3.0, "mean_absolute_difference_in_changes_between_members_as_percent_of_their_mean_size": null}}}]}